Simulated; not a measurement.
{"formula": "Sc4CoNi2Au", "space_group": "R-3m", "property": "plasma frequency and Fermi velocity", "method": {"name": "r²SCAN", "program": "The DFT code and BoltzTraP2 26.3.1", "known_error": "In our tests on 28 metals, its plasma frequencies missed the measured ones by 13% in the median and were mostly too high, most of all in the magnets Fe and FeSn, at 1.7 and 2.6 times the measured."}, "notes": ["BoltzTraP2 interpolated the bands from 1456 irreducible k-points. The sums over the Fermi surface are at 300 K, without spin–orbit coupling. The plasma frequency is Drude's, unscreened. All electrons are taken to have one mean free path λ, which isn't calculated. Correlations that make electrons heavier are left out.", "These are the figures of the magnetic order that is given, and can change much with that order.", "The remaining notes are on the crystal's structure and ground state.", "r²SCAN puts the magnetic metals Cr, Fe and Co too low in energy beside many of their compounds, so one that has been made can seem unstable, most of all where that element is among its competing phases.", "r²SCAN can give a metal moments that are too large, or that the real one lacks, and can choose the wrong order."], "values": {"plasma_frequency_eV": 2.29, "rms_fermi_velocity_1e5_m_per_s": 2.63, "resistivity_times_mean_free_path_1e-16_ohm_m2": 26.9, "lowest_plasma_frequency_eV": 1.59, "highest_plasma_frequency_eV": 2.58, "resistivity_times_mean_free_path_along_best_axis_1e-16_ohm_m2": 22.0, "resistivity_times_mean_free_path_along_worst_axis_1e-16_ohm_m2": 48.6}, "structure": {"cell": {"a": 4.545, "c": 22.425}, "sites": [["Sc", "6c", 0, 0, 0.1198], ["Sc", "6c", 0, 0, 0.3712], ["Co", "3a", 0, 0, 0], ["Ni", "6c", 0, 0, 0.253], ["Au", "3b", 0, 0, 0.5]], "relaxed_in": "r²SCAN", "starting_structure": "a calculated one from the Alexandria database"}, "ground_state": {"method": "r²SCAN", "program": "dft", "energy_above_hull_meV_per_atom": 31, "magnetic_order": "antiferromagnetic"}, "notes_on_the_results": {"notes": ["The plasma frequency is 2.58 eV in the ab plane and 1.59 along c, with a root mean square of 2.29. On their own k-mesh, these sums have 0.49 states per eV and atom at the Fermi level.", "The resistivity times λ is 22.0 × 10⁻¹⁶ Ω m² in the ab plane and 48.6 along c, with a harmonic mean of 26.9."]}, "run_times": {"this_property": ["r²SCAN single point with band energies, 13 runs (16 atoms, 432 k-points, spin-polarised): from 39 s (bands at 42 k-points) to 1.8 min (bands at 320 k-points) on 16 vCPUs (AMD EPYC), summing to 16 min.", "BoltzTraP2, band interpolation and Boltzmann transport, 5 runs (16 atoms, 14 bands): from 5 s (42 irreducible k-points) to 15 s (1,456 irreducible k-points) on 4 vCPUs (AMD EPYC), summing to 37 s.", "Together these used 4.2 vCPU-hours."]}}